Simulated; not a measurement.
{"formula": "C4H5CoN9", "space_group": "P2_1/c", "property": "electric field gradients and quadrupole couplings", "method": {"name": "r²SCAN+rVV10", "program": "dft", "known_error": "In our tests on 74 crystals, none a known magnet or with a U, 83 quadrupole couplings lay typically 10% from the measured ones, but small ones can be far off, and in four salts with nearly degenerate d orbitals Fe's Mössbauer splittings were mostly 1.6 to 3 times too large."}, "notes": ["The gradients are for atoms at rest. Vzz is the tensor's principal value of largest size. A coupling is the size of eQVzz/h, for the isotope's tabulated quadrupole moment Q (Stone, IAEA, INDC(NDS)-0833, 2021). A site's number counts its element's sites in the structure's order.", "The gradients are those of the magnetic state, whose order, uneven filling of the orbitals or slight distortion can give a site a gradient or an asymmetry that the structure's symmetry forbids. Where it makes a site's atoms differ, the largest is given. An NQR line leaves out the hyperfine field of that order, which would split it.", "Our tests had no ²H, and no ¹⁴N in a molecule. Where water or a CH₃, NH₃ or NH₄ group turns, a measured coupling is an average, and can be far smaller.", "The remaining notes are on the crystal's structure and ground state.", "r²SCAN makes azides too stable beside N₂. So an azide can seem stable though the real one would release energy by giving off N₂.", "Without a U, the gap in r²SCAN+rVV10 of a compound with moments on an open d shell can be several times too narrow.", "r²SCAN+rVV10 can choose the wrong magnetic order, or give one to a crystal that really has none."], "caution": "Some of these results are doubtful; see the notes after them.", "structure": {"cell": {"a": 7.238, "b": 14.03, "c": 9.949, "beta": 129.41}, "sites": [["Co", "4e", 0.1478, 0.0742, 0.4809], ["C", "4e", 0.0335, 0.7406, 0.4672], ["C", "4e", 0.0368, 0.6679, 0.3693], ["C", "4e", 0.2442, 0.247, 0.8778], ["C", "4e", 0.2485, 0.1779, 0.7825], ["N", "4e", 0.1028, 0.1758, 0.3051], ["N", "4e", 0.1083, 0.1846, 0.6079], ["N", "4e", 0.1778, 0.5913, 0.4496], ["N", "4e", 0.2035, 0.5313, 0.1617], ["N", "4e", 0.199, 0.5388, 0.8665], ["N", "4e", 0.3416, 0.5667, 0.8567], ["N", "4e", 0.3722, 0.5825, 0.2184], ["N", "4e", 0.4618, 0.1282, 0.2265], ["N", "4e", 0.478, 0.5991, 0.8409], ["H", "4e", 0.1472, 0.734, 0.6075], ["H", "4e", 0.1595, 0.5358, 0.3773], ["H", "4e", 0.2783, 0.5846, 0.5805], ["H", "4e", 0.3566, 0.2412, 1.0178], ["H", "4e", 0.3623, 0.1162, 0.8435]], "relaxed_in": "r²SCAN+rVV10", "starting_structure": "a measured one from the Crystallography Open Database"}, "values": {"sites": {"Co": {"Vzz_1e21_V_per_m2": -11.7, "asymmetry": 0.5, "Vzz_axis": "at 88° to its shortest bond (to N)", "isotope": "59Co", "quadrupole_coupling_size_MHz": 119, "highest_NQR_line_MHz": 24.9}, "C1": {"Vzz_1e21_V_per_m2": 1.74, "asymmetry": 0.91}, "C2": {"Vzz_1e21_V_per_m2": 2.41, "asymmetry": 0.71}, "C3": {"Vzz_1e21_V_per_m2": 3.21, "asymmetry": 0.95}, "C4": {"Vzz_1e21_V_per_m2": -2.23, "asymmetry": 0.51}, "N1": {"Vzz_1e21_V_per_m2": -5.73, "asymmetry": 0.3, "isotope": "14N", "quadrupole_coupling_size_MHz": 2.83, "highest_NQR_line_MHz": 2.34}, "N2": {"Vzz_1e21_V_per_m2": -7.68, "asymmetry": 0.44, "isotope": "14N", "quadrupole_coupling_size_MHz": 3.8, "highest_NQR_line_MHz": 3.27}, "N3": {"Vzz_1e21_V_per_m2": -8.12, "asymmetry": 0.29, "isotope": "14N", "quadrupole_coupling_size_MHz": 4.01, "highest_NQR_line_MHz": 3.3}, "N4": {"Vzz_1e21_V_per_m2": 6.85, "asymmetry": 0.13, "isotope": "14N", "quadrupole_coupling_size_MHz": 3.39, "highest_NQR_line_MHz": 2.65}, "N5": {"Vzz_1e21_V_per_m2": 3.67, "asymmetry": 0.63, "isotope": "14N", "quadrupole_coupling_size_MHz": 1.82, "highest_NQR_line_MHz": 1.65}, "N6": {"Vzz_1e21_V_per_m2": -0.8, "asymmetry": 0.53, "isotope": "14N", "quadrupole_coupling_size_MHz": 0.394, "highest_NQR_line_MHz": 0.347}, "N7": {"Vzz_1e21_V_per_m2": -1.01, "asymmetry": 0.09, "isotope": "14N", "quadrupole_coupling_size_MHz": 0.497, "highest_NQR_line_MHz": 0.384}, "N8": {"Vzz_1e21_V_per_m2": -1.14, "asymmetry": 0.64, "isotope": "14N", "quadrupole_coupling_size_MHz": 0.565, "highest_NQR_line_MHz": 0.514}, "N9": {"Vzz_1e21_V_per_m2": 5.18, "asymmetry": 0.28, "isotope": "14N", "quadrupole_coupling_size_MHz": 2.56, "highest_NQR_line_MHz": 2.1}, "H1": {"Vzz_1e21_V_per_m2": 2.78, "asymmetry": 0.1, "isotope": "2H", "quadrupole_coupling_size_MHz": 0.192, "highest_NQR_line_MHz": 0.149}, "H2": {"Vzz_1e21_V_per_m2": 3.59, "asymmetry": 0.19, "isotope": "2H", "quadrupole_coupling_size_MHz": 0.248, "highest_NQR_line_MHz": 0.198}, "H3": {"Vzz_1e21_V_per_m2": 3.3, "asymmetry": 0.19, "isotope": "2H", "quadrupole_coupling_size_MHz": 0.228, "highest_NQR_line_MHz": 0.182}, "H4": {"Vzz_1e21_V_per_m2": 2.76, "asymmetry": 0.09, "isotope": "2H", "quadrupole_coupling_size_MHz": 0.191, "highest_NQR_line_MHz": 0.147}, "H5": {"Vzz_1e21_V_per_m2": 2.92, "asymmetry": 0.09, "isotope": "2H", "quadrupole_coupling_size_MHz": 0.202, "highest_NQR_line_MHz": 0.156}}}, "ground_state": {"method": "r²SCAN+rVV10", "program": "dft", "energy_above_hull_meV_per_atom": 290, "magnetic_order": "antiferromagnetic"}, "notes_on_the_results": {"notes": ["By Löwdin's projections, Co's d orbitals hold 7.29 electrons, and dxy + dx²−y² − (dxz + dyz)/2 − dz² is −0.45, with z along the axis of Vzz. These counts move charge from anions to cations, so they compare only between sites with like neighbours, and to about 0.03 electron. A positive imbalance makes Vzz more positive, but uneven p orbitals, which aren't counted, often outweigh it.", "Where the asymmetry is near 1, Vzz's sign and axis say little.", "The remaining notes are on the crystal's structure and ground state.", "Its volume ends 5% smaller than in the measured structure from which it began."]}, "run_times": {"this_property": ["r²SCAN+rVV10 single point with electric field gradients (152 atoms, 36 k-points, spin-polarised): 20 min on 16 vCPUs (AMD EPYC).", "r²SCAN+rVV10 single point (152 atoms, 36 k-points, spin-polarised): 18 min on 16 vCPUs (AMD EPYC).", "Together these used 10 vCPU-hours."]}}